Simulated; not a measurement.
{"formula": "La2CF2", "space_group": "P-3m1", "property": "band gap under pressure", "method": {"name": "r²SCAN, from cells of slightly less and more volume with the shape and atoms relaxed, at 0 K", "program": "dft", "known_error": "In our tests of r²SCAN on nine mostly stiff crystals without moments, the gap's dE/d ln V was on average 1.0 eV from the measured one and its dE/dP 7 meV per GPa, though a soft crystal's error per GPa can be many times that."}, "structure": {"cell": {"a": 3.948, "c": 6.756}, "sites": [["La", "2d", "1/3", "2/3", 0.219], ["C", "1a", 0, 0, 0], ["F", "2d", "1/3", "2/3", 0.6133]], "relaxed_in": "r²SCAN", "starting_structure": "a calculated one from the Open Quantum Materials Database"}, "values": {"gap_slope_with_pressure_meV_per_GPa": -15.9, "gap_slope_with_log_volume_eV": 1.6, "least_direct_gap_slope_with_log_volume_eV": 1.6, "hydrostatic_bulk_modulus_GPa": 101}, "ground_state": {"method": "r²SCAN", "program": "dft", "energy_above_hull_meV_per_atom": 4, "band_gap_eV": 1.04, "magnetic_order": "none"}, "notes_on_the_results": {"notes": ["With 2% less and more volume (steps of 0.02 in ln V), and the shape and atoms relaxed, the pressure changes by +2.12 and −1.91 GPa, which is a bulk modulus of 101 GPa. Each 1% of volume changes a by 0.31% and c by 0.39%.", "The r²SCAN gap changes by −33 meV when squeezed and by +31 meV when stretched, so dE/d ln V is 1.60 eV and dE/dP is −15.9 meV per GPa.", "The gap stays direct, so the least direct gap has nearly the same slope.", "The remaining notes are on the crystal's structure and ground state.", "At its size, the gap in r²SCAN is typically 20 to 40% too narrow, by our tests, and can be under half the real one."]}, "run_times": {"this_property": ["r²SCAN relaxation in a fixed cell, 5 runs (5 atoms, 450 k-points): from 8 s (1 step) to 13 s (4 steps) on 4 vCPUs (AMD EPYC), summing to 54 s.", "r²SCAN single point with band energies, 3 runs (5 atoms, 144 k-points, bands at 53 k-points): 7 to 8 s each on 4 vCPUs (AMD EPYC), summing to 22 s.", "Together these used 5.1 vCPU-minutes."]}}